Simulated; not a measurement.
{"formula": "Ba2SnO4", "space_group": "I4/mmm", "property": "point defect", "of": {"defect": "F on O's site", "site": ["O", "4e", 0, 0, 0.1552]}, "method": {"name": "r²SCAN supercell at one k-point, searched from several starting structures in PBEsol, relaxed in VASP, given its energies by single points in our DFT code, corrected for its size, and set against HSE06's band edges", "program": "VASP 6.6.1 for the supercells' structures, with our DFT code for their energies, our DFT code for the band edges and the permittivity, and pydefect 0.10.1 for the correction", "known_error": "Twenty donors' levels were 0.15 eV from measured ones on average, but the seven deeper than 0.1 eV were 0.4 off and the worst 1.4; formation energies were 0.5 eV off for Schottky and Frenkel pairs, nearly all in halides, and a like calculation of neutral oxygen vacancies was 0.8 eV off. All those tests but the oxygen vacancies' had VASP's energies for the supercells, and not our DFT code's. The cells weren't relaxed again in our DFT code, which would usually change the energies only slightly."}, "notes": ["The remaining notes are on the crystal's structure and ground state.", "The gap in r²SCAN is typically 20 to 30% too narrow, by our tests."], "caution": "Some of these results are doubtful; see the notes after them.", "values": {"host_band_gap_eV": 4.37, "stable_charges": null, "transition_levels": [{"charges": "+1/0", "above_valence_band_eV": null, "below_conduction_band_eV": null}, {"charges": "0/-1", "above_valence_band_eV": null, "below_conduction_band_eV": null}], "formation_energy_with_fermi_level_at_valence_band_top_eV": {"+1": -2.34, "0": null, "-1": 5.5}, "formation_energy_with_fermi_level_in_mid_gap_eV": -0.15, "growth_for_these_energies": {"favours_the_defect": "most", "chemical_potentials_from_elements_at_0_K_eV": {"F": -4.9, "O": -3.2}, "in_equilibrium_with": ["elemental Sn", "solid BaF₂ from the Materials Project"]}, "unpaired_electrons": {"+1": 0, "0": 1, "-1": 0}}, "structure": {"cell": {"a": 4.159, "c": 13.311}, "sites": [["Ba", "4e", 0, 0, 0.3538], ["Sn", "2a", 0, 0, 0], ["O", "4c", 0, 0.5, 0], ["O", "4e", 0, 0, 0.1552]], "relaxed_in": "r²SCAN", "starting_structure": "a measured one from the Crystallography Open Database"}, "ground_state": {"method": "r²SCAN", "program": "our DFT code", "energy_above_hull_meV_per_atom": 0, "magnetic_order": "none"}, "notes_on_the_results": {"notes": ["Charges from +1 to −1 were calculated, in a supercell of 63 atoms whose images lie 11.1 Å apart. There, at one k-point, VASP relaxed nine defect structures with PBEsol, and then, with r²SCAN, the best at each charge that the defect held. A relaxation stops, often at its first step in the second functional, once it is predicted to gain under 4 meV more in the first or 8 meV in the second, and that gain is counted. One that runs out of steps may have up to 50 meV left. The size correction (after Kumagai and Oba) uses a static permittivity of 12.9 to 19.6 by axis. Of two sites it is on the one that is lowest at a charge of +1, by 0.55 eV in PBEsol. Its other charges were started only there, and on another site its levels may differ.", "Aligned by the mean electrostatic potential, HSE06's valence-band top lies 0.77 eV below r²SCAN's, and its conduction-band bottom 0.16 eV above r²SCAN's, whose gap is 3.44 eV with the supercell's settings. These values leave out spin–orbit coupling, which hardly changes the ground state's gap. Unless it is said below, a deep level stays put while those edges move, so its depth changes by that edge's shift.", "The formation energies and levels are from single points in our DFT code with r²SCAN, at the same k-point, on the structures that VASP relaxed: the perfect cell's and the defect's at charges of +1, 0 and −1, and also as the trapped electron distorts it. The elements' energies are our DFT code's too, as the chemical potentials are. The structures, the spins, the orbitals that decide which states count and the relaxation that follows a capture are VASP's. So are r²SCAN's own gap and band edges above.", "The charges' crossing (+1/−1) lies 3.92 eV above the valence-band top.", "At a charge of +1, it has 1 Sn at 2.25 Å and 5 Ba at 2.68 to 3.02 Å, where O had 1 Sn at 2.07 Å and 5 Ba at 2.64 to 2.94 Å. At a charge of −1, it has 4 Ba at 2.48 to 2.62 Å and 3 O at 2.77 Å, where O had 1 Sn at 2.07 Å and 5 Ba at 2.64 to 2.94 Å, and lies 2.2 Å off the site. At a charge of 0 the defect has the localised electron. 34% of its orbital is on one Sn. The Sn's 5 bonds to O, of 2.01 to 2.05 Å, lengthen by between 0.03 and 0.08 Å, and its bond to F, of 2.25 Å, lengthens by 0.29 Å.", "The following capture's numbers are only for information, and aren't settled, since the energy of one of its two charges isn't. At a charge of 0 the defect can capture a hole from the valence-band top, which frees 3.89 eV. The atoms then move, by 2.3 amu^½ Å in mass-weighted distance, and give 1.06 eV to phonons, so the emission peaks at 2.83 eV. Of that relaxation, 0.31 eV is the correction for the cell's size, mostly for the ions' polarisation beyond it. The motion and its forces are only those within the cell. By the forces that set off that motion, the phonons' mean energy is 66 meV, and so the Huang–Rhys factor is 16. That makes the band 0.62 eV wide at half its height in the cold, and 0.67 eV at 300 K. The two states' parabolas cross 1.9 eV up, which is the classical barrier to capture without light. Any error in HSE06's gap passes into these energies.", "At a charge of 0 the electron is loosely trapped. In our tests such ones came out up to 1.1 eV deeper than in HSE06, so that charge's energy and levels aren't settled.", "These numbers aren't settled, and are only for information. The charges that came out stable are +1, 0 and −1. With the Fermi level at the valence-band top, the formation energy came out at 1.55 eV at a charge of 0. A localised carrier's energy is from an orbital of the distorted cell without it, and moves with its band edge from r²SCAN to HSE06. Counted from the valence-band top, the runs put the level (+1/0) at 3.88 eV and the level (0/−1) at 3.95 eV.", "F₂ and O₂ are taken as no richer than at 1000 K and 1 bar, and all else is at 0 K. With the Fermi level less than 2.34 eV above the valence-band top its energy is below zero, so it would form until it had pushed the Fermi level back.", "At a charge of −1 it has moved so far that it is really an interstitial beside a vacancy. Only the nearest neighbours are listed, so longer bonds may be left out. HSE06 often makes so wide a gap too narrow, by a few tenths of an eV or, in the widest, by over 2 eV, so levels may lie further from one edge or both than is given, and one just inside the true gap may be missed. The edges' error also passes into the formation energies of charged states, and of those with a shallow or localised carrier."]}, "run_times": {"this_property": ["Our DFT code, r²SCAN single point, 6 runs: from 4 s (7 atoms, 72 k-points) to 3.1 min (63 atoms, 1 k-point, spin-polarised) on 4 vCPUs (Intel Xeon), summing to 7.5 min.", "Our DFT code, HSE06 single point with band energies (7 atoms, 75 k-points, bands at 4 k-points): 42 s on 16 vCPUs (Intel Xeon).", "Our DFT code, r²SCAN single point with band energies, 2 runs (7 atoms, 147 k-points): 4 s (bands at 4 k-points) and 10 s (bands at 19 k-points) on 4 vCPUs (Intel Xeon).", "Our DFT code, r²SCAN DFPT Γ-point phonons, permittivity and Born charges with their ground state (7 atoms, 72 k-points, 72-point k-mesh for the field's response in a reduced basis): 4.4 min on 4 vCPUs (Intel Xeon).", "pydefect, finite-size charge corrections, 12 runs: 2 to 3 s each on 4 vCPUs, summing to 26 s.", "Its runs, timed or not, include those on the perfect crystal, and any on an element, but not those behind its hull of competing phases."]}}